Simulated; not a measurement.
{"formula": "AuZnAl4", "space_group": "P4/mmm", "property": "Mössbauer parameters", "of": {"nucleus": "197Au"}, "method": {"name": "r²SCAN", "program": "dft", "known_error": "Those of linear gold(I) were 11 to 38% too small, and those of square-planar gold(III) up to 1.9 mm/s off, most of all where the measured one is near zero."}, "notes": ["Spin–orbit coupling is left out, which can move the gradients at and beside Au. In our tests it moved some heavy elements' by next to nothing, and Bi's in Bi₂Se₃ by over half.", "The line was fitted to shifts from −1.47 to +2.45 mm/s, so one outside that range may be further off."], "caution": "Some of these results are doubtful; see the notes after them.", "values": {"sites": {"Au": {"isomer_shift_mm_per_s": null, "quadrupole_splitting_mm_per_s": 0.22}}}, "structure": {"cell": {"a": 4.222, "c": 5.94}, "sites": [["Au", "1a", 0, 0, 0], ["Zn", "1d", 0.5, 0.5, 0.5], ["Al", "4i", 0, 0.5, 0.2529]], "relaxed_in": "r²SCAN", "starting_structure": "a guess, made by putting other elements into another crystal's structure, and relaxing or resizing it with learned potentials"}, "ground_state": {"method": "r²SCAN", "program": "dft", "energy_above_hull_meV_per_atom": 3, "magnetic_order": "none"}, "notes_on_the_results": {"notes": ["The parameters are for atoms at rest. Velocities are for the γ ray of 77.3 keV. The splitting has the sign of eQVzz, for the ground level's tabulated quadrupole moment Q of +547 mb (Stone, IAEA, INDC(NDS)-0833, 2021).", "At Au the isomer shift comes out as +5.50 mm/s.", "At Au, a coarser mesh of k-points changes the quadrupole splitting by 0.08 mm/s.", "So its gradient, in 10²¹ V/m², isn't given as a value: Vzz = +2.09 along c and η = 0.", "By Löwdin's projections in the DFT code, Au's d orbitals hold 9.48 electrons, and dxy + dx²−y² − (dxz + dyz)/2 − dz² is +0.01, with z along the axis of Vzz. These counts move charge from anions to cations, so they compare only between sites with like neighbours, and to about 0.03 electron. A positive imbalance makes Vzz more positive, but uneven p orbitals, which aren't counted, often outweigh it.", "The isomer shift is against a source in Pt, from the density at the nucleus by a straight line that is fitted to the measured shifts of 12 sites. It misses those by nearly a fifth of their range, so the shift isn't given as a value."]}, "run_times": {"this_property": ["r²SCAN single point with electric field gradients (6 atoms, 3,600 k-points): 60 s on 4 vCPUs (Intel Xeon).", "r²SCAN single point with electric field gradients on a coarser k-mesh as a check (6 atoms, 1,694 k-points): 14 s on 4 vCPUs (Intel Xeon).", "r²SCAN single point (6 atoms, 810 k-points): 11 s on 4 vCPUs (AMD EPYC).", "Together these used 5.7 vCPU-minutes."]}}